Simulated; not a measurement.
{"fragment": "SiI3CH3", "formula": "SiCH3I3", "face": "TiSi(210)", "about": "Part of a network of reactions for the thermal atomic layer deposition of TiSi on itself. The slab was cut from the crystal at rev-vdW-DF2's lattice (a = 6.520, b = 3.632, c = 4.994 Å), and is 8.2 Å thick, with its lowest 56% of atoms held and Si outermost. In rev-vdW-DF2 it had the lowest surface energy of 38 endings of 9 low-index faces that aren't polar, each in its smallest cell, at chemical potentials midway between those of the film's equilibria with its two neighbouring solids. In rev-vdW-DF2's tests of this slab with Cl, CO and an adatom, a finer k-mesh than the energies' moved an energy of adsorption by up to 0.005 eV (0.3%), a wider cell (where the site was the same) by 0.006 eV (0.4%), and more held layers by 0.03 eV (1.6%), where the percentages are of those energies' mean size.", "method": "Plane-wave PAW DFT. rev-vdW-DF2 made the structures and vibrations, from starts that learned potentials proposed, and r²SCAN+rVV10, optB88-vdW and RPBE are single points on those structures. optB88-vdW is close kin to rev-vdW-DF2, so their agreement shows little, and RPBE has no dispersion, so it binds large fragments too weakly. A star marks what is adsorbed. Each fragment is alone in its cell on a clean face, where a film that grows is crowded and rough. Energies are electronic, with no zero-point energy unless they say so. The slab is Ti32Si32, with its lowest 36 atoms held, in a cell of 0.97 nm² by 27.5 Å, with a dipole correction. Its k-mesh is 2×2 shifted for structures and 3×3 shifted for energies, which are extrapolated from a Gaussian smearing of 0.2 eV. Each energy had a search for lower electronic states. rev-vdW-DF2's also tested for a magnet, and the other methods have spin only where it found one. Free molecules and solids were relaxed in rev-vdW-DF2 too, in cells and meshes of their own, and each method has one cutoff for them and the slab. Atoms count as bonded within 1.22 times the sum of their covalent radii plus 0.1 Å, and hollows of different stacking aren't told apart. Wavenumbers are with the slab held still, so by the reduced mass the stretch of a bond to one of its atoms is too low, by up to about half where that atom is much the lighter.", "search": "The learned potential PET-MAD relaxed 112 starts, which were made by bringing the free molecule down onto the face, and as that could put its centre on the slab, 72 more that were docked. It then tried 96 changes to the lowest. Another learned potential relaxed 144 more starts. DFT relaxed 4 of the proposed structures.", "known_errors": ["Against 9 binding energies of H, O and small molecules on Ru, Rh and Ir, derived from measurements, the mean absolute error was 0.33 eV (29% of the mean size) in rev-vdW-DF2, 0.49 (43%) in r²SCAN+rVV10, 0.33 (29%) in optB88-vdW and 0.29 (25%) in RPBE. In rev-vdW-DF2, all of them were too strong. RPBE's error is mostly that of NH₃ and two alkanes, which it binds too weakly or not at all. In rev-vdW-DF2, 7 differences between them of over 0.2 eV (0.61 on average) were 25% off, and 100% had the right sign. So rev-vdW-DF2 missed our pass mark (0.2 eV and 25%, with differences under 50% off and 85% right in sign). Trends between faces are barely tested. No measured case had a halogen, a precursor or a large ligand, or was on Mo or a compound.", "A random 75 early fragments were searched again, about three times as hard and from another seed. In rev-vdW-DF2 that found a state over 0.1 eV lower (3% of a mean formation energy) in 6 of them, by at most 0.8 eV. The larger ones among them had had about 50 to 65 starts on PET-MAD, where later ones have 112."], "first_starts_that_became_something_else_on_PET-MAD": {"SiI2CH3* + I*": 3}, "adsorption_energy_eV": {"reaction": "SiI3CH3(g) → SiI3CH3*", "rev-vdW-DF2": -1.98, "r²SCAN+rVV10": -1.87, "optB88-vdW": -2.01, "RPBE": -0.32, "range": "1.69 eV, 109% of their mean size (0.14 eV without RPBE)", "signs": "agree"}, "formation_energy_eV": {"reaction": "CH4(g) + SiH4(g) + 3 HI(g) → SiI3CH3* + 4 H2(g)", "rev-vdW-DF2": -3.94, "r²SCAN+rVV10": -3.9, "optB88-vdW": -4.02, "RPBE": -1.9, "range": "2.12 eV, 62% of their mean size (0.12 eV without RPBE)", "signs": "agree"}, "desorption": {"about": "Whole, by detailed balance with an ideal gas, assuming that every collision sticks with no barrier, on 15 sites a nm². It may react sooner. The adsorbate's atoms vibrate harmonically on a rigid slab, with imaginary modes and those under 50 cm⁻¹ raised to that, which understates the entropy of what is loosely bound.", "°C": [200, 300, 400], "rev-vdW-DF2_zero_point_change_on_adsorbing_eV": -0.01, "free_energy_of_adsorption_at_10_Pa_eV": {"rev-vdW-DF2": [-0.64, -0.38, -0.11], "r²SCAN+rVV10": [-0.53, -0.27, -0.01], "optB88-vdW": [-0.68, -0.41, -0.15]}, "log10_rate_constant_per_s": {"rev-vdW-DF2": [-3.3, 0.2, 2.7], "r²SCAN+rVV10": [-2.1, 1.2, 3.5], "optB88-vdW": [-3.6, -0.1, 2.4], "range": [1.5, 1.3, 1.1]}, "unbound_at_this_structure_or_too_weakly_bound_for_a_rate_in": ["RPBE"]}, "in_rev-vdW-DF2": {"bonded": "Si to 1 Si; I to 1 Ti (×2); I to 1 Si and 2 Ti", "bonds_to_the_slab_Å": {"Si5–Si(s)": [2.44], "I6–Ti(s)": [2.86], "I7–Ti(s)": [2.92, 3.08], "I7–Si(s)": [3.13], "I8–Ti(s)": [2.97]}, "own_bonds_Å": {"C1–H2": 1.1, "C1–H3": 1.1, "C1–H4": 1.1, "C1–Si5": 1.9, "Si5–I6": 2.68, "Si5–I7": 2.97, "Si5–I8": 2.63}, "bader_charge_e": -0.81, "bader_charges_e": {"C1": -0.69, "H2": 0.03, "H3": 0.03, "H4": 0.03, "Si5": 1.16, "I6": -0.46, "I7": -0.47, "I8": -0.43}, "work_function_eV": {"clean": 4.59, "with_it": 4.28}, "d_band_centre_of_the_bonded_atoms_when_clean_eV": 1.02, "largest_move_of_a_slab_atom_Å": 0.24, "wavenumbers_cm-1": "29 37 47 49 67 79 80 89 94 108 144 174 195 243 284 649 742 773 1213 1389 1393 2941 3022 3043", "poses_and_their_eV_above_it_on_the_structures_mesh": [["Si to 1 Si; I to 1 Ti (×2); I to 1 Si and 2 Ti", 0.0], ["Si to 1 Ti; I to 2 Ti; I to 1 Si and 2 Ti", 0.35]], "structure_Å": "C1 0.00 0.00 4.17; H2 -0.24 -1.08 4.15; H3 -0.87 0.55 4.57; H4 0.87 0.15 4.83; Si5 0.41 0.55 2.40; I6 2.97 -0.24 2.51; I7 -2.52 0.64 1.91; I8 0.68 3.17 2.53; Si(s) 0.19 -0.30 0.13; Ti(s) 2.82 -0.21 -0.35; Si(s) -3.90 0.59 -0.89; Ti(s) -1.60 1.77 -0.80; Ti(s) -2.22 -1.24 -0.30; Ti(s) 0.46 4.19 -0.26"}, "doubts": ["Some of these results are doubtful; see the notes after them."], "notes_on_the_results": {"doubts": ["In DFT 2 of its 4 starts didn't stay whole, and the lowest of those became SiI2CH3* + I*, so this minimum may be a high and short-lived one, whose energy is no guide to how strongly the face binds it."]}, "run_times": ["a search for a fragment's poses with the learned potential PET-MAD (72 atoms): 1,023 s on 16 vCPUs (Intel Xeon).", "relaxations with a learned potential, and not DFT (72 atoms): 18 s on one shared H100.", "rev-vdW-DF2 relaxation of a slab, 5 runs (64 to 72 atoms): 52 to 381 s each on 16 vCPUs (AMD EPYC, Intel Xeon).", "rev-vdW-DF2 single point on a slab, with a search for lower electronic states, 3 runs (64 to 72 atoms): 33 to 732 s each on 16 vCPUs (AMD EPYC, Intel Xeon).", "r²SCAN+rVV10 single point on a slab, with a search for lower electronic states, 2 runs (64 to 72 atoms): 89 to 134 s each on 16 vCPUs (AMD EPYC).", "optB88-vdW single point on a slab, with a search for lower electronic states, 2 runs (64 to 72 atoms): 43 to 108 s each on 16 vCPUs (Intel Xeon).", "RPBE single point on a slab, with a search for lower electronic states, 2 runs (64 to 72 atoms): 31 to 33 s each on 16 vCPUs (AMD EPYC).", "rev-vdW-DF2 force constants of an adsorbate by finite differences in the DFT code, 2 runs (72 atoms): 416 to 897 s each on 16 vCPUs (AMD EPYC, Intel Xeon)."]}